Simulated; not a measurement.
{"formula": "Sc6PS3", "space_group": "P2_1/m", "property": "relaxed structure and formation energy", "method": {"name": "r²SCAN", "program": "dft", "known_error": "On compounds other than oxides and halides in our tests, it missed measured formation enthalpies by 0.06 eV per atom and volumes by 1.6% on average. Its competing phases and elements may have used any of our builds. Put on one zero, their energies agreed within 0.13 meV per atom in nine of ten, but about one magnetic run in fifty ended in another state."}, "notes": ["A learned potential took the relaxation's first steps, and DFT finished it. No distortion of lower symmetry was looked for, except any that an order of spins or orbitals brings, so the crystal may be unstable against one.", "The hull is built from a list of measured and predicted phases of these elements, in the same method. Most of those were relaxed by a learned potential and then loosely by DFT, which in a few left the potential's cell as it was.", "In our tests the cohesive energies of 22 transition metals missed by 0.4 eV per atom on average, and a compound carries its elements' errors in proportion.", "The states at the Fermi level are averaged over about 0.1 eV.", "A label such as Sc1 counts that element's sites, in the structure's order.", "The formation energy is relative to hcp Sc (ferromagnetic in r²SCAN, unlike the real metal; the moments lower that metal by about 40 meV per Sc atom), black P (measured enthalpies usually start from red P or else from white P, which lies higher) and orthorhombic S₈.", "Our list of phases has no other structure of this formula, so none was compared."], "structure": {"cell": {"a": 10.624, "b": 3.623, "c": 10.985, "beta": 114.12}, "sites": [["Sc", "2e", 0.0382, 0.25, 0.4046], ["Sc", "2e", 0.2517, 0.25, 0.7571], ["Sc", "2e", 0.4022, 0.25, 0.5676], ["Sc", "2e", 0.4383, 0.25, 0.1209], ["Sc", "2e", 0.7714, 0.25, 0.7183], ["Sc", "2e", 0.8972, 0.25, 0.0562], ["P", "2e", 0.7906, 0.25, 0.4387], ["S", "2e", 0.025, 0.25, 0.7724], ["S", "2e", 0.4129, 0.25, 0.3412], ["S", "2e", 0.6553, 0.25, 0.0611]], "relaxed_in": "r²SCAN", "before_relaxation": {"source": "a calculated one from the Alexandria database", "space_group": "P2_1/m", "cell": {"a": 10.637, "b": 3.628, "c": 10.948, "beta": 113.85}, "sites": [["Sc", "2e", 0.0378, 0.25, 0.404], ["Sc", "2e", 0.2507, 0.25, 0.7566], ["Sc", "2e", 0.4028, 0.25, 0.5675], ["Sc", "2e", 0.4379, 0.25, 0.1189], ["Sc", "2e", 0.7701, 0.25, 0.7159], ["Sc", "2e", 0.8953, 0.25, 0.0543], ["P", "2e", 0.79, 0.25, 0.4408], ["S", "2e", 0.0243, 0.25, 0.774], ["S", "2e", 0.4125, 0.25, 0.3401], ["S", "2e", 0.6553, 0.25, 0.0616]]}}, "values": {"formation_energy_eV_per_atom": -1.593, "energy_above_hull_meV_per_atom": 46, "cohesive_energy_eV_per_atom": 5.23, "band_gap_eV": 0.0, "states_at_fermi_level_per_eV_per_atom": 0.57, "unenhanced_sommerfeld_coefficient_mJ_per_K2_per_mol_of_atoms": 1.35, "density_g_per_cm3": 3.42, "volume_Å3_per_atom": 19.3, "magnetic_order": "none", "dimensions_of_bonding": 3, "is_polar": false, "nearest_neighbours_Å": {"Sc–S": 2.48, "Sc–P": 2.64}, "neighbours": {"Sc1": "2 S at 2.54 Å, 3 P (2 at 2.64 and 1 at 2.80 Å) and 11 Sc at 3.12 to 3.62 Å", "Sc2 and Sc3": "3 S at 2.48 to 2.58 Å, 2 P at 2.71 Å and 11 Sc at 3.10 to 3.66 Å", "Sc4": "4 S (1 at 2.54, 2 at 2.58 and 1 at 2.64 Å) and 13 Sc at 3.51 to 3.86 Å", "Sc5": "3 S (1 at 2.51 and 2 at 2.55 Å), 1 P at 3.16 Å and 8 Sc at 3.38 to 3.62 Å", "Sc6": "3 S (2 at 2.50 and 1 at 2.59 Å) and 8 Sc at 3.39 to 3.62 Å", "P": "8 Sc (7 at 2.64 to 2.80 and 1 at 3.16 Å)", "S1": "6 Sc at 2.48 to 2.54 Å", "S2": "6 Sc (2 at 2.54, 2 at 2.55 and 2 at 2.56 Å)", "S3": "6 Sc (4 at 2.58, 1 at 2.59 and 1 at 2.64 Å)"}, "lowest_mixture_of_other_formulas": [{"formula": "Sc3PS2", "space_group": "Immm", "share_of_atoms": 0.6, "formation_energy_eV_per_atom": -2.025, "structure_is_from": "Alexandria"}, {"formula": "ScS", "space_group": "P6_3/mmc", "share_of_atoms": 0.2, "formation_energy_eV_per_atom": -2.123, "structure_is_by_analogy": true}, {"formula": "Sc", "share_of_atoms": 0.2}], "energy_above_that_mixture_meV_per_atom": 46}, "notes_on_the_results": {"notes": ["Through its 0 to 3 P and 2 to 4 S, each Sc shares edges with 3 to 11 Sc, and corners with 9 to 14 Sc (Sc–S/P–Sc 85 to 180°).", "The relaxed crystal is itself among the listed phases, one from Alexandria.", "No lower state came from starting with parallel or opposed spins. The relaxation ended with a net 0.14 μB in its cell of 20 atoms, which counts as only a trace, so the final run had no spin."]}, "run_times": {"relaxation_and_ground_state": ["The learned potential PET-MAD, first guess at the structure, which DFT may not use (20 atoms): 20 s on 4 vCPUs (Intel Xeon).", "r²SCAN single point (20 atoms, 32 k-points, spin-polarised): 89 s on 4 vCPUs (Intel Xeon).", "r²SCAN single point, 13 runs (20 atoms): from 8 s (90 k-points, light settings) to 66 s (90 k-points, spin-polarised, light settings) on 16 vCPUs, summing to 8.0 min.", "r²SCAN relaxation, 2 runs (20 atoms, 100 k-points, spin-polarised, 8 steps): 83 s to 4.0 min each on 16 vCPUs.", "r²SCAN single point with band energies (20 atoms, 140 k-points, bands at 184 k-points): 16 s on 16 vCPUs (AMD EPYC).", "Together these used 3.8 vCPU-hours."]}}